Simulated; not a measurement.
{"formula": "BaCa(CO3)2", "space_group": "P321", "property": "Seebeck coefficient against doping and temperature", "of": {"carriers": "holes"}, "method": {"name": "Boltzmann equation at a constant relaxation time, on r²SCAN's bands with spin–orbit coupling", "program": "The DFT code and BoltzTraP2 26.3.1", "known_error": "In our only tests with gaps over 1 eV in r²SCAN, on three oxides and TiCoSb, whose gaps reach 2.2 eV, it fell short of all 14 measured coefficients, typically by a third."}, "notes": ["BoltzTraP2 interpolated the bands from 49 k-points that symmetry leaves distinct, and misses further points near the edges by about 1 meV.", "Each mass is that of one parabolic band with as many holes and the same conductivity or Seebeck coefficient.", "While one sign of carrier conducts, the coefficient depends on how the relaxation time changes with energy, and not on its length. The second set of values has scattering in proportion to the density of states, which in doped crystals missed measurements by more, nearly always falling short, and sometimes had the wrong sign.", "The highest power factor is sought among the dopings of 10¹⁷ to 10²¹ per cm³ that give the coefficient the carriers' own sign, and leave the Fermi level within 0.5 eV of the gap.", "Doping only moves the Fermi level in the static crystal's bands, which is crude at 10²¹ per cm³. Phonon drag and polarons are left out, and whether the crystal can be so doped or so heated isn't calculated.", "The remaining notes are on the crystal's structure and ground state.", "The gap in r²SCAN is typically 20 to 30% too narrow, by our tests."], "caution": "Some of these results are doubtful; see the notes after them.", "structure": {"cell": {"a": 8.69, "c": 6.125}, "sites": [["Ba", "3e", 0.3122, 0, 0], ["Ca", "3f", 0.6387, 0, 0.5], ["C", "2c", 0, 0, 0.2656], ["C", "2d", "1/3", "2/3", 0.1833], ["C", "2d", "1/3", "2/3", 0.6439], ["O", "6g", 0.0051, 0.8547, 0.2593], ["O", "6g", 0.1791, 0.6539, 0.1807], ["O", "6g", 0.1902, 0.5139, 0.6401]], "relaxed_in": "r²SCAN", "starting_structure": "a measured one from the Crystallography Open Database"}, "values": {"net_doping_per_cm3": [1e+18, 1e+19, 1e+20, 1e+21], "seebeck_coefficient_microvolt_per_K": {"300 K": [696, 498, 302, 123], "600 K": [758, 559, 361, 162], "900 K": [780, 582, 383, 182]}, "seebeck_coefficient_with_scattering_by_density_of_states_microvolt_per_K": {"300 K": [659, 461, 264, 89], "600 K": [726, 527, 329, 134], "900 K": [756, 558, 359, 159]}, "seebeck_coefficient_by_axis_microvolt_per_K": {"a": {"300 K": [696, 498, 302, 123], "600 K": [758, 559, 361, 162], "900 K": [780, 582, 383, 181]}, "c": {"300 K": [657, 460, 278, 165], "600 K": [810, 612, 417, 233], "900 K": [882, 684, 487, 295]}}, "conductivity_over_relaxation_time_1e18_per_ohm_m_s": {"300 K": [0.0088, 0.088, 0.88, 8.5], "600 K": [0.0076, 0.076, 0.76, 7.1], "900 K": [0.006, 0.06, 0.6, 5.5]}, "conductivity_over_relaxation_time_by_axis_1e18_per_ohm_m_s": {"a": {"300 K": [0.013, 0.13, 1.3, 13], "600 K": [0.011, 0.11, 1.1, 11], "900 K": [0.009, 0.09, 0.9, 8.2]}, "c": {"300 K": [1.8e-05, 0.00018, 0.0016, 0.015], "600 K": [1.7e-05, 0.00017, 0.0017, 0.017], "900 K": [1.9e-05, 0.00019, 0.0019, 0.02]}}, "fermi_level_below_the_valence_band_top_eV": {"300 K": [-0.15, -0.09, -0.03, 0.06], "600 K": [-0.35, -0.23, -0.11, 0.03], "900 K": [-0.57, -0.39, -0.21, -0.02]}, "conductivity_mass_in_electron_masses": {"300 K": [3.2, 3.2, 3.2, 3.3], "600 K": [3.7, 3.7, 3.7, 4.0], "900 K": [4.7, 4.7, 4.7, 5.1]}, "seebeck_mass_in_electron_masses": {"300 K": [4.8, 4.8, 4.8, 4.7], "600 K": [3.9, 3.9, 3.8, 3.4], "900 K": [3.1, 3.1, 3.0, 2.7]}, "highest_power_factor_over_relaxation_time_1e10_W_per_m_K2_s": {"300 K": 13, "600 K": 19, "900 K": 18}, "doping_at_that_power_factor_per_cm3": {"300 K": 7e+20, "600 K": 8e+20, "900 K": 9e+20}, "seebeck_coefficient_at_that_power_factor_microvolt_per_K": {"300 K": 144, "600 K": 185, "900 K": 195}, "gap_of_these_bands_eV": 4.79}, "ground_state": {"method": "r²SCAN", "program": "dft", "energy_above_hull_meV_per_atom": 0, "magnetic_order": "none"}, "notes_on_the_results": {"notes": ["The bands have a gap of 4.79 eV, against a gap of 4.79 eV without spin–orbit coupling.", "Within 0.3 eV of their top, the valence bands have maxima at A (one valley) and at Γ (one valley, 0.07 eV lower). Valleys with a barrier of under 15 meV between them count as one.", "The values without an axis are for grains of all orientations side by side. It can conduct under 5% as well along c as it does at best, so the coefficient there is of little use."]}, "run_times": {"this_property": ["r²SCAN+SOC single point with band energies, 2 runs (30 atoms, 36 k-points): 40 s (bands at 24 k-points) and 70 s (bands at 53 k-points) on 16 vCPUs (AMD EPYC).", "BoltzTraP2, band interpolation and Boltzmann transport (30 atoms, 28 bands, 49 irreducible k-points): 7 s on 4 vCPUs (AMD EPYC).", "BoltzTraP2, band interpolation and search for valleys (30 atoms, 28 bands, 49 irreducible k-points): 3 s on 4 vCPUs (AMD EPYC).", "Together these used 30 vCPU-minutes."]}}